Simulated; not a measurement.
{"formula": "HfV2MoO6", "space_group": "R3", "property": "spontaneous polarisation and its reversal", "method": {"name": "r²SCAN+U (U = 1 eV on V and 2.7 eV on Mo), with a search for a non-polar structure from which the Berry phase could be followed, at 0 K", "program": "Our DFT code, with our own scripts for that search", "known_error": "The search can miss a real ferroelectric, as in our tests it did NaNO₂, which reverses by turning its groups."}, "notes": ["The values leave out spin–orbit coupling.", "The remaining notes are on the crystal's structure and ground state.", "In r²SCAN+U, our DFT code puts Mo₂O₃, of which our lists have no measured sample, 0.2 eV per Mo below a mixture of Mo and MoO₂, with the metal at its fitted energy. VASP, whose U acts on other orbitals, puts it 0.1 eV above. So the energy of a reaction in which trivalent Mo changes its valence is unsure by a few tenths of an eV per Mo, which can bear on the energy above the hull.", "The gap in r²SCAN+U may be too narrow, but a U on Mo or W can also open a gap in a crystal that is really a metal.", "r²SCAN+U can choose the wrong magnetic order, or give one to a crystal that really has none."], "caution": "The crystal's structure or ground state is in some doubt; see the notes after the results.", "values": {"spontaneous_polarisation_μC_per_cm2": null, "switching_barrier_upper_bound_meV_per_atom": null, "polar_well_depth_upper_bound_meV_per_atom": null, "ideal_switching_field_upper_bound_MV_per_cm": null}, "structure": {"cell": {"a": 5.218, "c": 14.505}, "sites": [["Hf", "3a", 0, 0, 0], ["V", "3a", 0, 0, 0.198], ["V", "3a", 0, 0, 0.7017], ["Mo", "3a", 0, 0, 0.5042], ["O", "9b", 0.0013, 0.3029, 0.6045], ["O", "9b", 0.0321, 0.6807, 0.7655]], "relaxed_in": "r²SCAN+U (U = 1 eV on V and 2.7 eV on Mo)", "starting_structure": "a calculated one from the Alexandria database"}, "ground_state": {"method": "r²SCAN+U", "program": "our DFT code", "energy_above_hull_meV_per_atom": 65, "magnetic_order": "antiferromagnetic"}, "notes_on_the_results": {"notes": ["No polarisation is given. It would be the change from a non-polar structure that lies halfway between the crystal and a copy with its whole polarisation reversed. No such structure was found in the crystal's own cell that the atoms could reach by moving directly, without colliding. A non-polar structure that leads to no such copy may still lie nearby. Each atom is taken straight to a nearby place of its kind in the reversed copy, so routes on which a group turns far, and most on which layers slide, aren't tried. Nor are those in which spins turn over, or electrons hop between atoms.", "The remaining notes are on the crystal's structure and ground state.", "The crystal's relaxation began in space group P1 with 10 atoms in the primitive cell, and ended within 0.03 Å of the higher symmetry of space group R3.", "The lowest calculated mixture of competing phases rests on the fitted energy of Mo, with which that metal's compounds are usually off by 0.1 eV for each of its atoms, and seldom by over 0.3. Alloys and other metal-rich compounds of Mo are left out in r²SCAN+U, and one of them might lower the mixture."]}}